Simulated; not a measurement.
{"formula": "NaCeIn2I6", "space_group": "R3", "property": "electric field gradients and quadrupole couplings", "method": {"name": "r²SCAN+U (U = 1 eV on Ce)", "program": "dft", "known_error": "In our tests on 74 crystals, none a known magnet or with a U, 83 quadrupole couplings lay typically 10% from the measured ones, but small ones can be far off, and in four salts with nearly degenerate d orbitals Fe's Mössbauer splittings were mostly 1.6 to 3 times too large."}, "notes": ["The gradients are for atoms at rest. Vzz is the tensor's principal value of largest size. A coupling is the size of eQVzz/h, for the isotope's tabulated quadrupole moment Q (Stone, IAEA, INDC(NDS)-0833, 2021). A site's number counts its element's sites in the structure's order.", "Spin–orbit coupling is left out, which can move the gradients at and beside Ce, In and I. In our tests it moved some heavy elements' by next to nothing, and Bi's in Bi₂Se₃ by over half.", "The gradients are those of the magnetic state, whose order, uneven filling of the orbitals or slight distortion can give a site a gradient or an asymmetry that the structure's symmetry forbids. Where it makes a site's atoms differ, the largest is given. An NQR line leaves out the hyperfine field of that order, which would split it.", "The remaining notes are on the crystal's structure and ground state.", "The ground state leaves out spin–orbit coupling, which may narrow its gap.", "In our tests on UO₂, CeO₂ and CeF₃, the gap in r²SCAN+U was about 1 to 3 eV too narrow (against the measured gaps in Chen and Kaltsoyannis, J. Phys. Chem. C 126, 11426, 2022; Lukens et al., Chemical Science, 2023; and Itoh et al., Journal of Luminescence, 2009).", "r²SCAN+U can choose the wrong magnetic order, or give one to a crystal that really has none."], "caution": "The crystal's structure or ground state is in some doubt; see the notes after the results.", "values": {"sites": {"Na": {"Vzz_1e21_V_per_m2": 0.106, "asymmetry": 0.0, "isotope": "23Na", "quadrupole_coupling_size_MHz": 0.267, "highest_NQR_line_MHz": 0.134}, "Ce": {"Vzz_1e21_V_per_m2": null}, "In1": {"Vzz_1e21_V_per_m2": -0.24, "asymmetry": 0.0, "isotope": "115In", "quadrupole_coupling_size_MHz": 4.49, "highest_NQR_line_MHz": 0.748}, "In2": {"Vzz_1e21_V_per_m2": 0.154, "asymmetry": 0.0, "isotope": "115In", "quadrupole_coupling_size_MHz": 2.88, "highest_NQR_line_MHz": 0.48}, "I1": {"Vzz_1e21_V_per_m2": -9.86, "asymmetry": 0.56, "Vzz_axis": "at 90° to its shortest bond (to Ce)", "isotope": "127I", "quadrupole_coupling_size_MHz": 164, "highest_NQR_line_MHz": 46.7}, "I2": {"Vzz_1e21_V_per_m2": -9.92, "asymmetry": 0.53, "Vzz_axis": "at 78° to its shortest bond (to Ce)", "isotope": "127I", "quadrupole_coupling_size_MHz": 165, "highest_NQR_line_MHz": 47.2}}}, "structure": {"cell": {"a": 8.522, "c": 21.514}, "sites": [["Na", "3a", 0, 0, 0], ["Ce", "3a", 0, 0, 0.495], ["In", "3a", 0, 0, 0.2918], ["In", "3a", 0, 0, 0.7972], ["I", "9b", 0.067, 0.3404, 0.5722], ["I", "9b", 0.0642, 0.7084, 0.0707]], "relaxed_in": "r²SCAN+U (U = 1 eV on Ce)", "starting_structure": "a calculated one from the Alexandria database"}, "ground_state": {"method": "r²SCAN+U", "program": "dft", "energy_above_hull_meV_per_atom": 31, "magnetic_order": "ferromagnetic", "kind_of_order_is_decided_in_this_method": false}, "notes_on_the_results": {"notes": ["In 10²¹ V/m², Vzz comes out as +0.42 (asymmetry 0.00) at Ce. That isn't given as a value, since the f shell may be partly filled, and this calculation can't be relied on for which of its orbitals are filled.", "By Löwdin's projections, I1's p orbital along the axis of Vzz holds 1.85 electrons, and the two across it 1.76 each on average; I2's p orbital along the axis of Vzz holds 1.85 electrons, and the two across it 1.76 each on average. These counts move charge from anions to cations, so they compare only between sites with like neighbours, and to about 0.03 electron. In our tests an imbalance of under 0.2 electron followed the gradient poorly.", "The remaining notes are on the crystal's structure and ground state.", "The magnetic order is undecided, since the lowest states are too close to rank with confidence. The spins lie 8.5 Å or more apart and hardly couple, so they would be paramagnetic at all but the lowest temperatures.", "The electrons with a U may settle in several states, and this is the lowest that a search found in this cell."]}, "run_times": {"this_property": ["r²SCAN+U single point with electric field gradients (10 atoms, 128 k-points, spin-polarised): 5.0 min on 16 vCPUs (Intel Xeon).", "r²SCAN+U single point (10 atoms, 128 k-points, spin-polarised): 76 s on 16 vCPUs (AMD EPYC).", "Together these used 1.7 vCPU-hours."]}}